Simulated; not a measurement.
{"formula": "NdCuS2", "space_group": "P2_1/c", "property": "point defect", "of": {"defect": "F on S's site", "site": ["S", "4e", 0.0861, 0.7256, 0.4983]}, "method": {"name": "r²SCAN supercell at one k-point, searched from several starting structures in PBEsol, corrected for its size, and set against HSE06's band edges", "program": "VASP 6.6.1, with our DFT code for the band edges and the permittivity, and pydefect 0.10.1 for the correction"}, "notes": ["Charges from +1 to −1 were calculated, in a supercell of 48 atoms whose images lie 9.7 Å apart. There, at one mean-value k-point, away from Γ, VASP relaxed eleven defect structures with PBEsol, and then, with r²SCAN, the best at each charge that the defect held. A relaxation stops, often at its first step in the second functional, once it is predicted to gain under 4 meV more in the first or 8 meV in the second, and that gain is counted. One that runs out of steps may have up to 50 meV left. The size correction (after Kumagai and Oba) uses a static permittivity of 16.0 to 19.3 by axis. Of two sites it is on the one that is lowest at a charge of +1, by 0.54 eV in PBEsol. Its other charges were started only there, and on another site its levels may differ.", "Aligned by the mean electrostatic potential, HSE06's valence-band top lies 0.58 eV below r²SCAN's, and its conduction-band bottom 0.10 eV above r²SCAN's, whose gap is 1.39 eV with the supercell's settings. The 4f electrons of Nd are held in the core, so any band edge, level or trapping that they would bring is left out. Unless it is said below, a deep level stays put while those edges move, so its depth changes by that edge's shift.", "F₂ is taken as no richer than at 1000 K and 1 bar, and all else is at 0 K.", "Only the nearest neighbours are listed, so longer bonds may be left out.", "The remaining notes are on the crystal's structure and ground state.", "Nd is calculated as trivalent, with its 4f electrons held in the core, so their moment and levels are left out. Its PAW file is pslibrary's, regenerated with an added f projector that was set by agreement with VASP.", "r²SCAN puts Cu's and Ag's filled d levels too high, so such a compound's gap is typically 0.6 to 1.1 eV too narrow, and can close."], "caution": "Some of these results are doubtful; see the notes after them.", "values": {"host_band_gap_eV": 2.07, "stable_charges": [1, 0], "transition_levels": [{"charges": "+1/0", "above_valence_band_eV": 2.05, "below_conduction_band_eV": 0.02, "kind": "shallow donor"}], "formation_energy_with_fermi_level_at_valence_band_top_eV": {"+1": 0.38, "0": 2.42}, "formation_energy_with_fermi_level_in_mid_gap_eV": 1.41, "growth_for_these_energies": {"favours_the_defect": "most", "chemical_potentials_from_elements_at_0_K_eV": {"F": -4.31, "S": -0.67}, "in_equilibrium_with": ["elemental Cu", "solid NdSF from the Materials Project"]}}, "structure": {"cell": {"a": 6.522, "b": 7.19, "c": 6.863, "beta": 97.74}, "sites": [["Nd", "4e", 0.191, 0.0514, 0.3013], ["Cu", "4e", 0.4232, 0.6594, 0.4465], ["S", "4e", 0.0861, 0.7256, 0.4983], ["S", "4e", 0.4128, 0.1154, 0.7239]], "relaxed_in": "r²SCAN", "starting_structure": "a measured one from the Crystallography Open Database"}, "ground_state": {"method": "r²SCAN", "program": "our DFT code", "energy_above_hull_meV_per_atom": 0, "magnetic_order_without_4f_moments": "none"}, "notes_on_the_results": {"notes": ["The level (+1/0) is shallow: no deeper state of its electron was found by a search that began in PBEsol, and a hydrogen-like model with a calculated band mass of 0.45 free-electron masses binds it by roughly 0.019 eV.", "At a charge of +1, it has 3 Nd at 2.42 to 2.78 Å, where S had 1 Cu at 2.32 Å and 4 Nd at 2.83 to 2.90 Å (of which 1 Nd is now 3.64 Å away and 1 Cu is now 3.26 Å away), and lies 0.7 Å off the site.", "At a charge of −1 the extra electrons spread widely from each of the search's usual starting structures that settled in PBEsol, whose conduction band lies too low. So four distorted starting structures were relaxed again at a k-point where that band lies 0.23 eV higher. The lowest structure that kept those electrons localised gave no such state back at the usual k-point, with its atoms held. A DX centre isn't ruled out.", "The remaining notes are on the crystal's structure and ground state.", "Learned potentials relaxed some other structures of this formula and put them higher, and DFT didn't calculate them, so one may still be lower."], "on_the_method": {"known_error": "Twenty donors' levels were 0.15 eV from measured ones on average, but the seven deeper than 0.1 eV were 0.4 off and the worst 1.4; formation energies were 0.5 eV off for Schottky and Frenkel pairs, nearly all in halides, and a like calculation of neutral oxygen vacancies was 0.8 eV off."}}, "run_times": {"this_property": ["Our DFT code, r²SCAN single point (16 atoms, 36 k-points): 8 s on 4 vCPUs (AMD EPYC 9R45).", "Our DFT code, HSE06 single point with band energies (16 atoms, 54 k-points, bands at 1 k-point): 3.1 min on 16 vCPUs (AMD EPYC).", "Our DFT code, r²SCAN single point with band energies (16 atoms, 60 k-points, bands at 4 k-points): 22 s on 4 vCPUs (AMD EPYC).", "Our DFT code, r²SCAN DFPT Γ-point phonons, permittivity and Born charges with their ground state (16 atoms, 90 k-points, 384-point k-mesh for the field's response in a reduced basis): 13 min on 16 vCPUs (AMD EPYC).", "pydefect, finite-size charge corrections, 11 runs: 2 to 4 s each on 4 vCPUs (AMD EPYC), summing to 31 s.", "Its runs, timed or not, include those on the perfect crystal, and any on an element, but not those behind its hull of competing phases."]}}